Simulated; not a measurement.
{"defect": "a vacancy of O", "place": "9.4 Å from the electrode's outer plane at interface 1, in the amorphous HfO₂", "stack": "amorphous HfO₂ between TiN(111) electrodes with 5.2 more O per nm²", "series": ["A vacancy of O, in a stack of amorphous HfO₂ between TiN(111) electrodes with 5.2 more O per nm², by its depth", "A vacancy of O in the middle of the oxide, for amorphous HfO₂ between electrodes, by the electrode"], "model": "The clean cell has 276 atoms and an area of 116 Å², with sides of 10.8 and 10.8 Å. It repeats the electrode and the oxide with no vacuum, so it's a shorted capacitor with two interfaces, whose outer planes of metal are 18.9 Å apart. The electrode is 7 atomic planes of rock-salt TiN(111), ending in Ti. It has r²SCAN's lattice. The oxide has 6 O atoms beyond its formula for each interface. So thin a glass lies partly in layers along the electrodes. The Ti-ended electrode has taken more than the further oxygen, and has left three or four neutral O vacancies through the film, so this oxide is reduced, and most of its inner sites lie near one. The learned potential PET-MAD melted the oxide and cooled it over 19 ps to its bulk's density, with springs that kept the electrode whole and the layers from mixing. r²SCAN took one such stack, tried 56 local disturbances on it (none of the last round lowered it by over 0.06 eV), and relaxed its atoms and period. It is one model, and a real interface has many structures. A barrier comes from a straight line through the oxide's inner potentials, extended towards the metal, though in a glass they can bend. ", "method": "Plane-wave PAW DFT, with waves that fade out about a cutoff of 510 eV and end at 561, a shifted 2×2×1 k-mesh and 0.2 eV of Gaussian smearing, extrapolated to none. The meta-GGA r²SCAN and the screened hybrid HSE06 each relaxed all the atoms, and the meta-GGA LAK is a single point on r²SCAN's structures. Each functional's last run had a search for lower electronic states, and a free spin unless a note says otherwise. A hybrid gives the oxide the widest gap of these, and is the least suited to the metal. The learned potential PET-MAD relaxed 11 starts at this site. r²SCAN relaxed 2 of the resulting forms and the unrelaxed site, and then the lowest with its ions moved as for a higher and a lower charge. HSE06 began from r²SCAN's lowest, from any near rival of another charge, from the unrelaxed site, and with those moves if a level lay near the Fermi level. Before r²SCAN's lowest form was chosen, another learned potential relaxed 64 distortions of the best so far, which gave no new form to try. The lattice is the clean stack's. Every formation energy includes r²SCAN's step to a 4×4×1 mesh, which is −0.00 eV. The oxide's band edges are its bulk's in the same functional, lined up by the potential at its inner atoms. A glass's lie in the tails of its bands. The cell is neutral, so any charge on the defect comes from the electrodes, whose Fermi level sets it. Every value is for this cell's 8.6 × 10¹³ defects per cm², with no correction to a lone defect. Inside the oxide that density favours smaller charges, lowers a positive defect's levels and raises a negative one's. No value has vibrations or temperature.", "known_errors": "Against 10 measured barriers for electrons, in stacks with stoichiometric interfaces, HSE06 was 1.34 eV off on average (42% of their size), mostly too low. That failed our check, as it did no better between like cases than predicting no change. Against 8 measured barriers for electrons, in stacks with oxidised interfaces, HSE06 was 0.80 eV off on average (25% of their size), mostly too low. That failed our check, as it did no better between like cases than predicting no change. A defect's shift of the barrier had the measured sign in 9 of 9 cases in HSE06, as a median over sites, though 7 of those medians were under 0.1 eV. No formation energy or size of a shift was checked. Where this model's barriers differ from a real gate's, a defect inside the oxide can take another charge there, and its energy differs by about its charge times that. In r²SCAN, doubling the cell's area (at one k-point) lowered the formation energies of charged defects inside the oxide by 0.07 to 0.21 eV in HfO₂ (four cases, averaging 3.5% of their mean size) and by 0.4 to 0.5 eV in SiO₂ (three, 23%). It moved two in amorphous Al₂O₃ by −0.1 and +0.7 eV, the second of which had rebuilt the small cell's glass, and two at an interface by up to 0.06 eV. A harder search, from other random starts, agreed within 0.02 eV in 22 of 23 sampled cases, and lowered one O vacancy in a glass by 1.4 eV (23%). Both used only PET-MAD. Further starts from another learned potential lowered 5 of 50 cases by over 0.1 eV, by a median of 0.4 eV (19%) and up to 4.8, and the method says whether this case had those. No search annealed, so a lower form can still be missed, above all in a glass.", "notes": ["In HSE06 and r²SCAN the bonding also changed over 5 Å from the defect (8 bonds), which is particular to this model, and the bands' shifts include that dipole. Atoms there moved by up to 1.0 Å, so in another cell the energy could differ by half an eV or more.", "The clean oxide has filled states of its own in its gap, 0.7 and 1.3 eV under the Fermi level in r²SCAN.", "With a free spin HSE06 makes a false magnet of this electrode (0.12 μB on its average atom), which its values here include.", "In HSE06 the spins of far atoms differ from the clean stack's, which adds noise to that energy.", "1 of HSE06's relaxations gave no result.", "In LAK the program warned that some Bader basins are unstable, as they can be in a metal, so those atoms' charges are less sure."], "conventions": "A formation energy exchanges atoms with O₂ molecules. Edges and peaks count from the Fermi level, and the near atoms' places from the defect, with z rising through the oxide from interface 1 to 2. The barrier runs from the Fermi level to the oxide's conduction edge, and HSE06's is for its own relaxed stack. The bands' shift fades towards a far electrode because the two are shorted. A peak is one in the density of Kohn–Sham states on the oxide's atoms near the defect, between −5 and +2.8 eV, and isn't a charge transition level. An orbital of both spins that lay wholly on those atoms would count as two states. The defect's charge state counts from the clean site, and is inferred from the count of electrons, the spin and the electrode's gain of Bader electrons, where those agree. Other charge states are given if they were found within 0.7 eV in r²SCAN, or 0.35 in HSE06. The electrode's gain is a tenth to four fifths of the charge, since the oxide's polarisation offsets part of it, and its outer layer can take part. The energy of moving this site's O atom elsewhere is the vacancy's formation energy plus that of the O in its new place, in a separate cell with r²SCAN's structure, so the two don't interact. A negative scavenging energy means that the electrode's interior would take it. An O that is added at the interface often takes another's site and pushes that one along it or into the oxide, so its energy depends on this model's structure.", "the_site_in_the_clean_stack_in_r²SCAN": [{"atom": "O203", "bonds_angstrom": ["Hf 2.07", "Hf 2.13", "Hf 2.25", "Hf 2.28"], "bader_charge": -1.39}], "inferred_charge_state": {"HSE06": "0", "LAK": "0", "r²SCAN": "0"}, "electron_barrier_of_the_clean_interface_eV": {"HSE06": 0.7, "LAK": 0.39, "r²SCAN": 0.41}, "agreement_of_the_functionals": {"formation_energy": "the same sign in all, with a spread of 0.21 eV, or 5% of its mean size"}, "relaxed_structure": {"HSE06": {"bonds_angstrom": {"Hf189": {"O253": 2.06, "O149": 2.07, "O164": 2.1, "O136": 2.12, "O113": 2.14, "O122": 2.29}, "Hf263": {"O209": 2.08, "O118": 2.14, "O122": 2.15, "O143": 2.16, "O127": 2.18, "O237": 2.33, "O183": 2.46, "O164": 2.59}, "Hf138": {"O140": 2.02, "O113": 2.04, "O183": 2.07, "O254": 2.17, "O115": 2.28, "O153": 2.45}, "Hf260": {"O127": 1.99, "O192": 2.09, "O253": 2.15, "O228": 2.19, "O109": 2.25, "O254": 2.27, "O122": 2.68}}, "distances_across_the_vacancy_angstrom": {"Hf189–Hf260": {"now": 3.08, "clean": 3.22}, "Hf189–Hf263": {"now": 3.31, "clean": 3.23}, "Hf189–Hf138": {"now": 3.16, "clean": 3.34}, "Hf138–Hf260": {"now": 3.36, "clean": 3.49}, "Hf263–Hf260": {"now": 3.31, "clean": 3.61}, "Hf263–Hf138": {"now": 3.73, "clean": 4.13}}, "new_bonds_between_host_atoms_angstrom": {"O109–Hf178": 2.57, "Hf111–O229": 2.56, "O115–Hf126": 2.45, "O122–Hf260": 2.68, "Hf126–O179": 2.61, "Hf126–O216": 2.34, "O127–Hf263": 2.18, "O136–Hf239": 2.68, "Hf137–O235": 2.36, "Hf171–O172": 2.23, "O183–Hf263": 2.46, "O186–Hf225": 2.69, "Hf194–O211": 2.14, "O211–Hf239": 2.1, "Hf239–O253": 2.2}, "broken_bonds_angstrom": {"Hf108–O185": 3.37, "O110–Hf239": 3.67, "Hf126–O211": 3.66, "O127–Hf167": 2.99, "Hf132–O220": 2.92, "O160–Hf194": 2.87, "Hf171–O235": 3.25, "Hf171–O261": 3.38, "O211–Hf225": 3.75, "Hf225–O240": 3.31, "O229–Hf239": 3.3}, "largest_move_of_a_host_atom_angstrom": {"within 5 Å": 1.35, "beyond": 0.99}, "near_atoms_angstrom": {"Hf263": [0.99, -0.55, 1.5], "O183": [-0.61, -1.84, 0.15], "Hf138": [-1.69, -0.58, -1.09], "O127": [1.93, -0.84, -0.45], "Hf260": [1.37, 0.75, -1.52], "Hf189": [-0.7, 2.05, 0.36], "O122": [1.42, 1.5, 1.05], "O254": [0.11, -1.01, -2.22], "O164": [-0.74, 1.2, 2.28], "O113": [-2.49, 1.18, -0.43], "O253": [0.28, 2.6, -1.37], "Hf141": [1.02, -2.74, -0.87], "O209": [1.5, -2.56, 1.28], "O118": [-0.32, -1.47, 2.91], "O153": [-2.93, -1.26, 0.9], "Hf238": [-1.52, -2.71, 1.85], "O143": [3.13, -0.44, 1.8], "O115": [-1.95, 0.5, -3.09], "O228": [3.22, 1.63, -0.76], "O192": [0.69, 1.23, -3.44], "O237": [1.46, 0.41, 3.57], "O149": [-2.27, 2.96, 1.35], "O136": [0.16, 3.82, 1.15], "O140": [-3.26, -1.72, -1.69], "O109": [3.07, 0.17, -2.88]}}, "r²SCAN": {"bonds_angstrom": {"Hf189": {"O253": 2.06, "O149": 2.07, "O164": 2.1, "O136": 2.13, "O113": 2.14, "O122": 2.29}, "Hf263": {"O209": 2.09, "O118": 2.14, "O122": 2.16, "O143": 2.17, "O127": 2.19, "O237": 2.33, "O183": 2.44, "O164": 2.57}, "Hf138": {"O140": 2.02, "O113": 2.05, "O183": 2.07, "O254": 2.18, "O115": 2.26, "O153": 2.43}, "Hf260": {"O127": 2.0, "O192": 2.08, "O253": 2.17, "O228": 2.18, "O109": 2.28, "O254": 2.28, "O122": 2.62}}, "distances_across_the_vacancy_angstrom": {"Hf189–Hf260": {"now": 3.07, "clean": 3.2}, "Hf189–Hf263": {"now": 3.31, "clean": 3.23}, "Hf189–Hf138": {"now": 3.16, "clean": 3.34}, "Hf138–Hf260": {"now": 3.37, "clean": 3.51}, "Hf263–Hf260": {"now": 3.29, "clean": 3.59}, "Hf263–Hf138": {"now": 3.73, "clean": 4.13}}, "new_bonds_between_host_atoms_angstrom": {"O109–Hf178": 2.49, "Hf111–O229": 2.49, "O115–Hf126": 2.47, "O122–Hf260": 2.62, "Hf126–O179": 2.58, "Hf126–O216": 2.34, "O127–Hf263": 2.19, "O136–Hf239": 2.67, "Hf137–O235": 2.38, "Hf171–O172": 2.22, "O183–Hf263": 2.44, "O186–Hf225": 2.65, "Hf194–O211": 2.14, "O211–Hf239": 2.09, "Hf239–O253": 2.21}, "broken_bonds_angstrom": {"Hf108–O185": 3.31, "O110–Hf239": 3.64, "Hf126–O211": 3.64, "O127–Hf167": 2.98, "O160–Hf194": 2.86, "Hf171–O261": 3.36, "O211–Hf225": 3.73, "Hf225–O240": 3.3, "O229–Hf239": 3.25}, "largest_move_of_a_host_atom_angstrom": {"within 5 Å": 1.33, "beyond": 1.01}}}, "other_minima_without_the_electronic_search": {"HSE06": [{"eV_higher": 1.92}], "r²SCAN": [{"eV_higher": 0.9, "spin_in_the_oxide_muB": 1.0}]}, "electrons": {"HSE06": {"oxide_edges_nearest_the_defect_in_the_clean_stack_eV": {"valence": -4.73}, "those_edges_as_the_layer_of_defects_shifts_them_eV": {"valence": -4.5, "conduction": 1.05}, "peaks_that_it_adds_in_that_gap": [{"eV": -1.77, "state": "filled", "states_on_the_near_atoms": 1.7, "mostly_on": ["Hf189", "Hf260", "Hf138", "Hf263"]}, {"eV": 0.74, "state": "empty", "states_on_the_near_atoms": 1.0, "mostly_on": ["Hf138", "Hf260", "Hf263", "Hf189"]}], "bader_electrons_gained_by_the_electrode": 0.01, "bader_charges": {"Hf189": 1.99, "Hf263": 2.62, "Hf138": 2.57, "Hf260": 2.49}, "their_changes_from_the_clean_stack": {"Hf189": -0.69, "Hf263": -0.1, "Hf138": -0.17, "Hf260": -0.24}, "spin_on_the_near_atoms_muB": 0.0, "shift_of_the_oxide's_bands_eV_by_distance_from_that_interface": {"4 Å": -0.03, "6 Å": 0.07, "9 Å": 0.22, "13 Å": 0.22, "15 Å": 0.15}}, "LAK": {"oxide_edges_nearest_the_defect_in_the_clean_stack_eV": {"valence": -4.07}, "those_edges_as_the_layer_of_defects_shifts_them_eV": {"valence": -3.85, "conduction": 0.74}, "peaks_that_it_adds_in_that_gap": [{"eV": -1.6, "state": "filled", "states_on_the_near_atoms": 1.7, "mostly_on": ["Hf189", "Hf260", "Hf138", "Hf263"]}, {"eV": 0.48, "state": "empty", "states_on_the_near_atoms": 0.9, "mostly_on": ["Hf138", "Hf260", "Hf263", "Hf189"]}], "bader_electrons_gained_by_the_electrode": 0.06, "bader_charges": {"Hf189": 1.97, "Hf263": 2.62, "Hf138": 2.59, "Hf260": 2.48}, "their_changes_from_the_clean_stack": {"Hf189": -0.74, "Hf263": -0.1, "Hf138": -0.16, "Hf260": -0.25}, "spin_on_the_near_atoms_muB": 0.0, "shift_of_the_oxide's_bands_eV_by_distance_from_that_interface": {"4 Å": 0.0, "6 Å": 0.11, "9 Å": 0.22, "13 Å": 0.21, "15 Å": 0.14}}, "r²SCAN": {"oxide_edges_nearest_the_defect_in_the_clean_stack_eV": {"valence": -3.92}, "those_edges_as_the_layer_of_defects_shifts_them_eV": {"valence": -3.71, "conduction": 0.74}, "peaks_that_it_adds_in_that_gap": [{"eV": -1.42, "state": "filled", "states_on_the_near_atoms": 1.7, "mostly_on": ["Hf189", "Hf260", "Hf138", "Hf263"]}, {"eV": 0.46, "state": "empty", "states_on_the_near_atoms": 0.9, "mostly_on": ["Hf138", "Hf260", "Hf263", "Hf189"]}], "bader_electrons_gained_by_the_electrode": 0.07, "bader_charges": {"Hf189": 1.99, "Hf263": 2.56, "Hf138": 2.53, "Hf260": 2.41}, "their_changes_from_the_clean_stack": {"Hf189": -0.65, "Hf263": -0.1, "Hf138": -0.17, "Hf260": -0.26}, "spin_on_the_near_atoms_muB": 0.0, "shift_of_the_oxide's_bands_eV_by_distance_from_that_interface": {"4 Å": 0.01, "6 Å": 0.1, "9 Å": 0.21, "13 Å": 0.21, "15 Å": 0.13}}}, "run_times": ["search of the defect's forms with the learned potential PET-MAD, 5 runs (275 to 277 atoms): 89 to 573 s each on 16 vCPUs (AMD EPYC, Intel Xeon).", "relaxation with r²SCAN, 15 runs (275 to 277 atoms): 134 to 1,159 s each on 16 vCPUs (AMD EPYC, AMD EPYC 9755).", "single point with r²SCAN, 11 runs (275 to 277 atoms): 274 to 1,131 s each on 32 vCPUs (AMD EPYC, AMD EPYC 9755).", "relaxation with r²SCAN, 5 runs (275 atoms): 1,058 to 2,220 s each on 32 vCPUs (AMD EPYC, AMD EPYC 9755, Intel Xeon).", "relaxations with a learned potential, and not DFT, 5 runs (275 to 277 atoms): 6 to 14 s each on one shared H100.", "single point with r²SCAN (275 atoms): 42 s on one H100.", "single point with HSE06, 5 runs (275 to 277 atoms): 85 to 1,919 s each on one H200.", "relaxation with HSE06, 4 runs (275 to 276 atoms): 119 to 382 s each on one H100.", "single point with HSE06, 3 runs (275 to 277 atoms): 86 to 656 s each on one H100.", "relaxation with HSE06, 8 runs (275 atoms): 4,766 to 6,844 s each on 60 vCPUs (AMD EPYC, Intel Xeon).", "single point with LAK, 6 runs (275 to 277 atoms): 699 to 1,693 s each on 32 vCPUs (AMD EPYC, AMD EPYC 9755).", "survey of an interstitial's places with the learned potential PET-MAD, 2 runs (277 atoms): 173 to 209 s each on 16 vCPUs (AMD EPYC, Intel Xeon).", "single point with PBEsol, 5 runs (275 to 277 atoms): 412 to 1,252 s each on 32 vCPUs (AMD EPYC)."]}